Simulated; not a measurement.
{"formula": "C5H2Cl3N", "space_group": "P2_1/c", "property": "relaxed structure and formation energy", "method": {"name": "r²SCAN+rVV10", "program": "dft", "known_error": "On molecular and organic crystals with hydrogen in our tests, none with a Hubbard U, it put 14 formation energies 0.1 eV per atom below their measured enthalpies, and made volumes 5% too small, on average. Its competing phases and elements may have used any of our builds. Put on one zero, their energies agreed within 0.13 meV per atom in nine of ten, but about one magnetic run in fifty ended in another state."}, "notes": ["The hull is built from a list of measured and predicted phases of these elements, in the same method. Most of those were relaxed by a learned potential and then loosely by DFT, which in a few left the potential's cell as it was.", "The cohesive energy is relative to free atoms, and not to free molecules.", "An organic compound can lie far above the hull and still keep, since its bonds change only over high barriers.", "The groups are judged by their atoms' distances, and leave out bonds to metals.", "A label such as C1 counts that element's sites, in the structure's order.", "The formation energy is relative to graphite, H₂ molecules, N₂ molecules and Cl₂ molecules.", "Our list of phases has no other structure of this formula, so none was compared.", "In a crystal of molecules, the gap in r²SCAN+rVV10 was typically 35 to 45% narrower than by G₀W₀ in our tests."], "structure": {"cell": {"a": 3.739, "b": 15.964, "c": 10.649, "beta": 95.83}, "sites": [["C", "4e", 0.0917, 0.1921, 0.4849], ["C", "4e", 0.0983, 0.6548, 0.6085], ["C", "4e", 0.1116, 0.1654, 0.0057], ["C", "4e", 0.1146, 0.6973, 0.1322], ["C", "4e", 0.2125, 0.7242, 0.6802], ["H", "4e", 0.208, 0.1118, 0.0618], ["H", "4e", 0.3776, 0.7187, 0.7697], ["N", "4e", 0.2022, 0.241, 0.0506], ["Cl", "4e", 0.219, 0.5552, 0.6589], ["Cl", "4e", 0.2152, 0.0963, 0.5498], ["Cl", "4e", 0.2502, 0.6089, 0.2161]], "relaxed_in": "r²SCAN+rVV10", "before_relaxation": {"source": "a measured one from the Crystallography Open Database", "space_group": "P2_1/c", "cell": {"a": 3.886, "b": 16.144, "c": 10.959, "beta": 97.61}, "sites": [["C", "4e", 0.0896, 0.1918, 0.4811], ["C", "4e", 0.1008, 0.6578, 0.6096], ["C", "4e", 0.1042, 0.1681, 0.002], ["C", "4e", 0.1126, 0.6973, 0.1336], ["C", "4e", 0.2108, 0.726, 0.6793], ["H", "4e", 0.1811, 0.1214, 0.0474], ["H", "4e", 0.3476, 0.7202, 0.7552], ["N", "4e", 0.1957, 0.2427, 0.0469], ["Cl", "4e", 0.2167, 0.5591, 0.6607], ["Cl", "4e", 0.2177, 0.0975, 0.5441], ["Cl", "4e", 0.2433, 0.6095, 0.2162]]}}, "values": {"formation_energy_eV_per_atom": -0.073, "energy_above_hull_meV_per_atom": 213, "cohesive_energy_eV_per_atom": 4.8, "band_gap_eV": 3.49, "gap_is_direct": false, "least_direct_gap_eV": 3.65, "density_g_per_cm3": 1.92, "volume_Å3_per_atom": 14.37, "magnetic_order": "none", "covalent_groups_of_non_metals_per_formula_unit": {"C5H2Cl3N": 1}, "dimensions_of_bonding": 0, "is_polar": false, "nearest_neighbours_Å": {"C–H": 1.08, "C–N": 1.32, "C–C": 1.39, "C–Cl": 1.72}, "neighbours": {"C1": "1 N at 1.32 Å, 1 C at 1.40 Å (N–C–C 123°) and 1 Cl at 1.72 Å", "C2 and C4": "2 C at 1.39 to 1.40 Å (119 to 120° apart) and 1 Cl at 1.72 Å", "C3": "1 H at 1.08 Å, 1 N at 1.33 Å and 1 C at 1.39 Å (N–C–C 122°)", "C5": "1 H at 1.09 Å and 2 C at 1.39 Å (C–C–C 118°)", "H1 and H2": "1 C at 1.08 to 1.09 Å", "N": "2 C at 1.32 and 1.33 Å (119° apart)", "Cl1, Cl2 and Cl3": "1 C at 1.72 Å"}, "lowest_mixture_of_other_formulas": [{"formula": "C", "share_of_atoms": 0.379}, {"formula": "C2Cl6", "space_group": "Pnma", "share_of_atoms": 0.303, "formation_energy_eV_per_atom": -0.301, "structure_is_from": "the Materials Project"}, {"formula": "NH4Cl", "space_group": "P-43m", "share_of_atoms": 0.273, "formation_energy_eV_per_atom": -0.706, "structure_is_from": "the Materials Project"}, {"formula": "N2", "space_group": "P4_2/mnm", "share_of_atoms": 0.045, "formation_energy_eV_per_atom": -0.047, "structure_is_from": "the Materials Project"}], "energy_above_that_mixture_meV_per_atom": 213}, "measured": ["Measured at 298 K: a = 3.886 Å, b = 16.144 Å, c = 10.959 Å and β = 97.61° (Acta Crystallographica E, 2007; COD 2211775). The relaxed volume is 7.2% smaller. In the measured cell, the relaxed fractional coordinates put every atom but H within 0.07 Å of its measured place, and every H within 0.24 Å. A measured place of H is often rough, above all where it was found with X-rays, which hardly see H and put it too near the atom that it is bonded to.", "Measured: volume 15.49 Å³/atom (298 K, diffraction)."], "notes_on_the_results": {"notes": ["DFT reaches this structure both by itself and after a learned potential has taken the relaxation's first steps. No distortion of lower symmetry was looked for, except any that an order of spins or orbitals brings, so the crystal may be unstable against one.", "Its volume ends 7% smaller than in the measured structure from which it began. The calculation leaves out thermal and zero-point expansion.", "The strongest bonds, judged by their lengths, form separate C₅H₂NCl₃ groups, and the shortest contact between those is H–N at 2.44 Å. Between atoms other than H it is C–C at 3.31 Å.", "The relaxed crystal is itself among the listed phases, and the Materials Project or the COD lists a sample in its space group.", "No moments survive from a start with parallel spins.", "The band gap is indirect, from Γ to the zone-boundary point k = (0.5, 0, 0). The least direct gap lies at a point near k = (0.07, 0, 0.28). Here k is in the reciprocal axes of the conventional cell."]}, "run_times": {"relaxation_and_ground_state": ["The learned potential PET-MAD, first guess at the structure, which DFT may not use (44 atoms): 17 s on 4 vCPUs (Intel Xeon).", "r²SCAN+rVV10 single point, 2 runs (44 atoms, spin-polarised): 11 s (16 k-points) and 20 s (12 k-points) on 16 vCPUs.", "r²SCAN+rVV10 relaxation, 4 runs (44 atoms): from 8 s (10 k-points, 8 steps) to 44 s (72 k-points, 2 steps) on 16 vCPUs, summing to 1.9 min.", "r²SCAN+rVV10 single point with band energies, 2 runs (44 atoms, 20 k-points): 6 s (bands at 11 k-points) and 28 s (bands at 54 k-points) on 16 vCPUs.", "Together these used 49 vCPU-minutes."]}}